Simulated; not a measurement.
{"formula": "ScCoGa2", "space_group": "Cmcm", "property": "surface energy and work function", "of": {"face": "(0 2 1)", "termination": "Sc, with Ga at 0.61 Å beneath it as cut"}, "method": {"name": "r²SCAN on a slab", "program": "dft", "known_error": "In our r²SCAN tests, work functions were 0.2 eV too low on average and up to 0.7 (37 faces of 16 crystals), and five elements' mean surface energies within 21% of measurement; compounds' are untested."}, "notes": ["The slab has no spin, so any moment that Co would take up at the face is left out.", "The surface stress is rough: in our test on one face of a metal, it went from 0.8 to 1.9 N/m with the mesh and the thickness.", "The cut breaks 25.0 Sc–Ga (2.87 to 2.99 Å), 12.5 Sc–Co (2.89 Å), 9.4 Ga–Ga (2.76 to 2.93 Å), 6.3 Co–Ga (2.42 Å) and 3.1 Sc–Sc (3.51 Å) bonds per nm², for the two new faces together.", "The slab is bare and stoichiometric. A learned potential (PET-OMat) chose its cut and starting positions, from which r²SCAN relaxed it. A reconstruction may have been missed, and no other thickness was tried.", "The remaining notes are on the crystal's structure and ground state.", "r²SCAN puts the magnetic metals Cr, Fe and Co too low in energy beside many of their compounds, so one that has been made can seem unstable, most of all where that element is among its competing phases."], "structure": {"cell": {"a": 3.986, "b": 9.435, "c": 6.49}, "sites": [["Sc", "4c", 0, 0.0714, 0.25], ["Co", "4c", 0, 0.7934, 0.25], ["Ga", "8f", 0, 0.3579, 0.0516]], "relaxed_in": "r²SCAN", "starting_structure": "a calculated one from the Open Quantum Materials Database", "slab": {"atoms": 24, "thickness_A": 11.4, "surface_cell": {"a": 3.99, "b": 8.27, "gamma": 76.0}}}, "values": {"surface_energy_J_per_m2": 1.57, "work_function_eV": 3.85, "tensile_surface_stress_averaged_over_directions_N_per_m": 1.0, "outer_atoms_move_out_from_slab_middle_A": {"Sc": -0.28}}, "ground_state": {"method": "r²SCAN", "program": "dft", "energy_above_hull_meV_per_atom": 25, "magnetic_order": "none"}, "run_times": {"this_property": ["The learned potential PET-OMat, first guess at the structure, which DFT may not use (8 atoms): 8 s on 4 vCPUs (Intel Xeon).", "The learned potential PET-OMat, screening and relaxations of candidate slabs, 3 runs (at most 112 atoms): from 26 s (1 face) to 2.7 min (13 faces) on 16 vCPUs (AMD EPYC), summing to 3.7 min.", "r²SCAN relaxation in a fixed cell, 3 runs (cell with vacuum, 4 steps): from 32 s (16 atoms, 100 k-points) to 34 s (24 atoms, 50 k-points) on 16 vCPUs, summing to 1.7 min.", "r²SCAN single point, 6 runs: from 10 s (8 atoms, 1,764 k-points) to 44 s (16 atoms, 196 k-points, cell with vacuum) on 16 vCPUs, summing to 2.5 min.", "Together these used 2.1 vCPU-hours.", "These runs were for 3 cuts of its faces together."]}}